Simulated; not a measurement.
{"formula": "VMoB", "space_group": "Pnma", "property": "plasma frequency and Fermi velocity", "method": {"name": "r²SCAN", "program": "The DFT code and BoltzTraP2 26.3.1", "known_error": "In our tests on 28 metals, its plasma frequencies missed the measured ones by 13% in the median and were mostly too high, most of all in the magnets Fe and FeSn, at 1.7 and 2.6 times the measured."}, "notes": ["BoltzTraP2 interpolated the bands from 660 irreducible k-points. The sums over the Fermi surface are at 300 K, without spin–orbit coupling. The plasma frequency is Drude's, unscreened. All electrons are taken to have one mean free path λ, which isn't calculated. Correlations that make electrons heavier are left out."], "structure": {"cell": {"a": 5.912, "b": 3.105, "c": 7.326}, "sites": [["V", "4c", 0.1415, 0.25, 0.0584], ["Mo", "4c", 0.0324, 0.25, 0.674], ["B", "4c", 0.262, 0.25, 0.3574]], "relaxed_in": "r²SCAN", "starting_structure": "a calculated one from the Alexandria database"}, "values": {"plasma_frequency_eV": 3.49, "rms_fermi_velocity_1e5_m_per_s": 3.98, "resistivity_times_mean_free_path_1e-16_ohm_m2": 17.0, "lowest_plasma_frequency_eV": 2.99, "highest_plasma_frequency_eV": 3.99, "resistivity_times_mean_free_path_along_best_axis_1e-16_ohm_m2": 13.7, "resistivity_times_mean_free_path_along_worst_axis_1e-16_ohm_m2": 20.8}, "ground_state": {"method": "r²SCAN", "program": "dft", "energy_above_hull_meV_per_atom": 51, "magnetic_order": "none"}, "notes_on_the_results": {"notes": ["The plasma frequency is 3.99 eV along c, 3.43 along a and 2.99 along b, with a root mean square of 3.49. On their own k-mesh, these sums have 0.33 states per eV and atom at the Fermi level.", "The resistivity times λ is 13.7 × 10⁻¹⁶ Ω m² along c, 18.2 along a and 20.8 along b, with a harmonic mean of 17.0."]}, "run_times": {"this_property": ["r²SCAN single point with band energies, 5 runs (12 atoms, 320 k-points): from 10 s (bands at 105 k-points) to 16 s (bands at 660 k-points) on 16 vCPUs, summing to 62 s.", "BoltzTraP2, band interpolation and Boltzmann transport, 3 runs (12 atoms, 8 bands): from 3 s (105 irreducible k-points) to 5 s (660 irreducible k-points) on 4 vCPUs (AMD EPYC), summing to 11 s.", "Together these used 17 vCPU-minutes."]}}